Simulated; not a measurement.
{"formula": "VOI", "space_group": "Pmmn", "property": "band gap", "method": {"name": "HSE06, without phonons or spin–orbit coupling, but for the values that name the coupling", "program": "dft", "known_error": "In our tests on seven magnetic oxides of Ti or V, HSE06's gap was 0.9 to 2.2 eV wider than the measured one."}, "notes": ["Whether the gap is direct is judged in the zone of the magnetic cell, which is twice as large as the crystal's primitive cell and folds its bands.", "HSE06 can hold up moments and open a false gap in a compound that is really a metal, as many with one d electron or a mixed valence are.", "That is with the moments along c, and is only an estimate, since a magnet's band edges may be other states in the two methods.", "The remaining notes are on the crystal's structure and ground state.", "r²SCAN+U+rVV10 can choose the wrong magnetic order, or give one to a crystal that really has none."], "values": {"band_gap_eV": 1.7, "gap_type": "indirect", "least_direct_gap_eV": 1.86, "band_gap_with_spin_orbit_eV": 1.69, "sizes_of_the_largest_moments_within_atomic_spheres_μB": {"V": 1.54}}, "structure": {"origin_choice": 2, "cell": {"a": 3.594, "b": 3.81, "c": 9.055}, "sites": [["V", "2a", 0.25, 0.25, 0.0931], ["O", "2b", 0.25, 0.75, 0.0355], ["I", "2b", 0.25, 0.75, 0.6797]], "relaxed_in": "r²SCAN+U+rVV10 (U = 1 eV on V)", "starting_structure": "a calculated one from the Open Quantum Materials Database"}, "ground_state": {"method": "r²SCAN+U+rVV10", "program": "dft", "energy_above_hull_meV_per_atom": 72, "band_gap_eV": 0.69, "band_gap_with_spin_orbit_eV": 0.68, "magnetic_order": "antiferromagnetic"}, "notes_on_the_results": {"notes": ["The gap with spin–orbit coupling is HSE06's, less the 0.01 eV that the coupling takes from the gap in r²SCAN+U+rVV10 on this structure."]}, "run_times": {"this_property": ["HSE06 single point with band energies (12 atoms, 36 k-points, bands at 9 k-points, spin-polarised): 87 s on 16 vCPUs (Intel Xeon)."]}}